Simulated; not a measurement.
{"formula": "CaF2", "space_group": "Fm-3m", "property": "relaxed structure and ground state", "method": {"name": "HSEsol", "program": "dft", "in_general": "The crystal is relaxed with density functional theory in a plane-wave PAW code, using HSEsol, a hybrid of PBEsol with a quarter of exact exchange at short range, with spin. DFT starts from a learned potential's guess (PET-MAD or PET-OMat) where that lies near the starting structure, and from the starting structure too where the guess goes far. A few collinear magnetic orders are tried wherever a moment survives, and the relaxation keeps the starting symmetry unless such an order lowers it. All this is at 0 K, for perfectly ordered crystals, without zero-point energy, spin–orbit coupling, a Hubbard U or long-range dispersion forces. Here r²SCAN relaxes each crystal first and searches its magnetic orders. HSEsol then relaxes it again on a coarser k-mesh, and its energy is corrected to the usual mesh by the change that r²SCAN shows between the two. In HSE06, where we tested it, that leaves an error of about 2 meV per atom in an insulator, and up to 20 in a metal. Where both functionals give a crystal no moments and a gap of over 0.15 eV, and r²SCAN shows that the coarser mesh displaces its structure, that is corrected in the same way.", "caveats": ["HSEsol keeps HSE06's screening length, which HSE06's authors chose partly by its agreement with 13 solids' measured band gaps, and this crystal may have been among them."]}, "values": {"volume_Å3_per_atom": 13.11, "density_g_per_cm3": 3.3, "formation_energy_eV_per_atom": -4.126, "band_gap_eV": 9.44, "least_direct_gap_eV": 9.72, "magnetic_order": "none"}, "structure": {"cell": {"a": 5.399}, "sites": [["Ca", "4a", 0, 0, 0], ["F", "8c", 0.25, 0.25, 0.25]], "relaxed_in": "HSEsol", "starting_structure": "a measured one from the Crystallography Open Database", "before_relaxation": {"space_group": "Fm-3m", "cell": {"a": 5.463}, "sites": [["Ca", "4a", 0, 0, 0], ["F", "8c", 0.25, 0.25, 0.25]]}}, "measured": ["Measured at 298 K: a = 5.463 Å (Schreyer et al., Journal of Applied Crystallography, 2014; COD 2300449). The relaxed volume is 3.5% smaller."], "notes_on_the_results": {"notes": ["Relaxed CaF₂: space group Fm-3m, 3 atoms in the primitive cell, 13.11 Å³ per atom, 3.30 g/cm³", "Neighbours: Ca has 8 F at 2.34 Å [CaF₈ cube]. F has 4 Ca at 2.34 Å. The shortest Ca–Ca distance is 3.82 Å.", "Formation energy: −4.126 eV per atom, from fcc Ca (space group Fm-3m) and F₂ molecules.", "Magnetism: no moments.", "r²SCAN had relaxed the crystal to 13.41 Å³ per atom.", "Band gap (HSEsol): 9.44 eV, indirect, from X to Γ. The least direct gap is 9.72 eV, at Γ. On this structure r²SCAN's gap is 8.17 eV, and its least direct gap is 8.43 eV."]}, "run_times": {"this_calculation": ["r²SCAN single point, 4 runs (3 atoms): from 1 s (1,024 k-points) to 2 s (4×4×4 k-mesh) on 4 vCPUs (Intel Xeon), summing to 7 s.", "r²SCAN relaxation (3 atoms, 6×6×6 k-mesh, 4 steps): 2 s on 4 vCPUs (Intel Xeon).", "HSEsol relaxation (3 atoms, 4×4×4 k-mesh, 4 steps): 11 s on 16 vCPUs (Intel Xeon).", "r²SCAN single point with band energies, 2 runs (3 atoms, 6×6×6 k-mesh): 4 s (bands at 68 k-points) and 4 s (bands at 12 k-points) on 4 vCPUs (Intel Xeon).", "HSEsol single point with band energies (3 atoms, 5×5×5 k-mesh, bands at 2 k-points): 3 s on 16 vCPUs (Intel Xeon).", "Together these used 4.9 vCPU-minutes."]}}